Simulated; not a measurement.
{"formula": "CoPd2Te2", "space_group": "Ibam", "property": "a calculation that gave no result", "of": {"calculation": "the vibrations' shifts with pressure"}, "method": {"name": "the vibrations' shifts with pressure, for the crystal as relaxed in r²SCAN", "program": "dft"}, "notes": ["The remaining notes are on the crystal's structure and ground state.", "r²SCAN puts the magnetic metals Cr, Fe and Co too low in energy beside many of their compounds, so this crystal's energy above the hull may be too high."], "caution": "The crystal's structure or ground state is in some doubt; see the notes after the results.", "structure": {"cell": {"a": 6.307, "b": 11.152, "c": 5.219}, "sites": [["Co", "4a", 0, 0, 0.25], ["Pd", "8j", 0.1319, 0.3935, 0], ["Te", "8j", 0.2163, 0.1422, 0]], "relaxed_in": "r²SCAN", "starting_structure": "a calculated one from the Materials Project"}, "ground_state": {"method": "r²SCAN", "program": "dft", "energy_above_hull_meV_per_atom": 72, "magnetic_order": "antiferromagnetic", "kind_of_order_is_decided_in_this_method": false}, "notes_on_the_results": {"notes": ["It was stopped before it finished.", "The remaining notes are on the crystal's structure and ground state.", "The magnetic order is undecided, since the lowest states are too close to rank with confidence. DFT often gives a metal weak moments that the real one lacks, so this one's may not be real."]}, "run_times": {"this_calculation": ["r²SCAN relaxation in a fixed cell, 13 runs (20 atoms, 252 k-points, spin-polarised): from 1.8 min (2 steps) to 7.8 min (3 steps) on 16 vCPUs (AMD EPYC), summing to 52 min.", "r²SCAN finite-difference Γ-point phonons with their ground state, unfinished (20 atoms, 252 k-points, spin-polarised): 13 h on 16 vCPUs (Intel Xeon).", "Together these used 225 vCPU-hours."]}}